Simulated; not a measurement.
{"formula": "LaYCu2O4", "space_group": "P-3m1", "property": "Seebeck coefficient against doping and temperature", "of": {"carriers": "holes"}, "method": {"name": "Boltzmann equation at a constant relaxation time, on r²SCAN's bands with spin–orbit coupling", "program": "The DFT code and BoltzTraP2 26.3.1", "known_error": "In our only tests with gaps over 1 eV in r²SCAN, on three oxides and TiCoSb, whose gaps reach 2.2 eV, it fell short of all 14 measured coefficients, typically by a third. Our checks add no k-points between the lines that a note describes, so a value can occasionally be off by several times what they show, above all where many bands cross near an edge, as in a supercell."}, "notes": ["Each mass is that of one parabolic band with as many holes and the same conductivity or Seebeck coefficient.", "The values without an axis are for grains of all orientations side by side.", "While one sign of carrier conducts, the coefficient depends on how the relaxation time changes with energy, and not on its length. The second set of values has scattering in proportion to the density of states, which in doped crystals missed measurements by more, nearly always falling short, and sometimes had the wrong sign.", "Doping only moves the Fermi level in the static crystal's bands, which is crude at 10²¹ per cm³. Phonon drag and polarons are left out, and whether the crystal can be so doped or so heated isn't calculated.", "The remaining notes are on the crystal's structure and ground state.", "r²SCAN binds monovalent Cu in oxides too weakly against divalent Cu and the metal, by about 0.1 eV for each Cu atom in our test against measurement. So it makes Cu₂O unstable against CuO and Cu, though the real one is stable.", "r²SCAN puts Cu's and Ag's filled d levels too high, so such a compound's gap is typically 0.8 to 1.5 eV too narrow, and can close."], "caution": "Some of these results are doubtful; see the notes after them.", "values": {"net_doping_per_cm3": [1e+18, 1e+19, 1e+20, 1e+21], "seebeck_coefficient_microvolt_per_K": {"300 K": [798, 600, 402, 208], "600 K": [870, 672, 473, 276], "900 K": [905, 706, 508, 310]}, "seebeck_coefficient_with_scattering_by_density_of_states_microvolt_per_K": {"300 K": [752, 553, 356, 168], "600 K": [830, 632, 433, 237], "900 K": [876, 677, 479, 282]}, "seebeck_coefficient_by_axis_microvolt_per_K": {"a": {"300 K": [801, 603, 405, 209], "600 K": [864, 666, 467, 269], "900 K": [900, 701, 503, 305]}, "c": {"300 K": [792, 593, 396, 208], "600 K": [882, 684, 485, 290], "900 K": [915, 716, 518, 320]}}, "conductivity_over_relaxation_time_1e18_per_ohm_m_s": {"300 K": [0.0072, 0.072, 0.72, 7.0], "600 K": [0.0056, 0.056, 0.56, 5.4], "900 K": [0.0044, 0.044, 0.44, 4.3]}, "conductivity_over_relaxation_time_by_axis_1e18_per_ohm_m_s": {"a": {"300 K": [0.0073, 0.073, 0.73, 7.2], "600 K": [0.0056, 0.056, 0.55, 5.4], "900 K": [0.0042, 0.042, 0.42, 4.1]}, "c": {"300 K": [0.0071, 0.071, 0.7, 6.6], "600 K": [0.0057, 0.057, 0.57, 5.5], "900 K": [0.0047, 0.047, 0.47, 4.6]}}, "fermi_level_below_the_valence_band_top_eV": {"300 K": [-0.18, -0.12, -0.06, 0.01], "600 K": [-0.41, -0.29, -0.17, -0.05], "900 K": [-0.67, -0.49, -0.31, -0.13]}, "conductivity_mass_in_electron_masses": {"300 K": [3.9, 3.9, 3.9, 4.0], "600 K": [5.0, 5.0, 5.0, 5.2], "900 K": [6.4, 6.4, 6.4, 6.6]}, "seebeck_mass_in_electron_masses": {"300 K": [11, 11, 11, 10], "600 K": [9.2, 9.2, 9.2, 9.1], "900 K": [8.1, 8.1, 8.0, 7.9]}, "highest_power_factor_over_relaxation_time_1e10_W_per_m_K2_s": {"300 K": 30, "600 K": 41, "900 K": 41}, "doping_at_that_power_factor_per_cm3": {"300 K": 1e+21, "600 K": 1e+21, "900 K": 1e+21}, "seebeck_coefficient_at_that_power_factor_microvolt_per_K": {"300 K": 208, "600 K": 276, "900 K": 310}, "gap_of_these_bands_eV": 2.83}, "structure": {"cell": {"a": 3.696, "c": 11.311}, "sites": [["La", "1a", 0, 0, 0], ["Y", "1b", 0, 0, 0.5], ["Cu", "2d", "1/3", "2/3", 0.2571], ["O", "2d", "1/3", "2/3", 0.0979], ["O", "2d", "1/3", "2/3", 0.4162]], "relaxed_in": "r²SCAN", "starting_structure": "a calculated one from the Open Quantum Materials Database"}, "ground_state": {"method": "r²SCAN", "program": "dft", "energy_above_hull_meV_per_atom": 55, "magnetic_order": "none"}, "notes_on_the_results": {"notes": ["The bands have a gap of 2.83 eV, against a gap of 2.87 eV without spin–orbit coupling. r²SCAN puts empty f bands too low and filled ones too high, so these results would be unreliable if the narrow f bands of La lay near a band edge, which this calculation doesn't tell.", "Within 0.3 eV of their top, the valence bands have maxima at K (2 valleys), at Γ (one valley, 0.01 eV lower), at H (2 valleys, 0.06 eV lower), at Γ (one valley, 0.12 eV lower) and further off at other points. Valleys with a barrier of under 15 meV between them count as one. Where two bands cross, the interpolation can make the crossing look like a valley.", "The sums count the calculated bands' states within 1.2 eV of the band edges, with BoltzTraP2's limit on the Fermi function's argument (fd._FD_XMAX) set to 60. For the second set, our script finds the mean squared velocity at each energy in bins of 0.005 meV, on up to eight randomly shifted k-meshes.", "BoltzTraP2 interpolated the bands from 376 k-points that symmetry leaves distinct, and misses further points near the edges by about 1 meV. The crystal's lattice planes lie up to 11.3 Å apart, so each k-point near a band edge was put on a line of 16 across the zone, at right angles to those planes. As a check, the sums were repeated with lines of half as many, and with a Fourier series that is smoother from one line to the next, each time with other random shifts. That changes the given tables of Seebeck coefficients and conductivities by 2% or less, with a coefficient's size taken as at least 86 μV/K and at most 500.", "The highest power factor is sought among the dopings of 10¹⁷ to 10²¹ per cm³ that give the coefficient the carriers' own sign, and leave the Fermi level within 0.5 eV of the gap. At 300, 600 and 900 K it is still rising at one of those limits."]}, "run_times": {"this_property": ["r²SCAN+SOC single point with band energies, 2 runs (8 atoms, 72 k-points): 9 s (bands at 50 k-points) and 11 s (bands at 105 k-points) on 16 vCPUs (AMD EPYC).", "r²SCAN+SOC single point with band energies, 2 runs (8 atoms, 72 k-points): 56 s (bands at 132 k-points) and 70 s (bands at 131 k-points) on 4 vCPUs (Intel Xeon).", "BoltzTraP2, band interpolation and Boltzmann transport, 3 runs (8 atoms, 11 bands): from 23 s (192 irreducible k-points) to 32 s (376 irreducible k-points) on 4 vCPUs (AMD EPYC), summing to 86 s.", "BoltzTraP2, band interpolation and search for valleys (8 atoms, 11 bands, 119 irreducible k-points): 2 s on 4 vCPUs (Intel Xeon).", "Together these used 20 vCPU-minutes."]}}